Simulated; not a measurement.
{"formula": "CaNi4Au8", "space_group": "I4/mmm", "property": "a calculation that gave no result", "of": {"calculation": "a Mössbauer calculation", "settings": {"element": "Au"}}, "method": {"name": "a Mössbauer calculation, for the crystal as relaxed in r²SCAN", "program": "dft"}, "caution": "The crystal's structure or ground state is in some doubt; see the notes after the results.", "structure": {"cell": {"a": 8.999, "c": 5.221}, "sites": [["Ca", "2a", 0, 0, 0], ["Ni", "8f", 0.25, 0.25, 0.25], ["Au", "8i", 0.3319, 0, 0], ["Au", "8j", 0.2781, 0.5, 0]], "relaxed_in": "r²SCAN", "starting_structure": "a calculated one from the Alexandria database"}, "ground_state": {"method": "r²SCAN", "program": "dft", "energy_above_hull_meV_per_atom": 52, "magnetic_order": "antiferromagnetic", "kind_of_order_is_decided_in_this_method": false}, "notes_on_the_results": {"notes": ["The electrons settled in another state when they were calculated again.", "The remaining notes are on the crystal's structure and ground state.", "The magnetic order is undecided, since the lowest states are too close to rank with confidence. DFT often gives a metal weak moments that the real one lacks, so this one's may not be real."]}, "run_times": {"this_calculation": ["r²SCAN single point with electric field gradients, with its SCF unconverged, 6 runs (26 atoms, spin-polarised, 800 eV cutoff): from 6.2 min (128 k-points) to 54 min (224 k-points) on 16 vCPUs, summing to 2.2 h.", "r²SCAN single point with electric field gradients, 3 runs (26 atoms, spin-polarised, 800 eV cutoff): from 11 min (128 k-points) to 30 min (224 k-points) on 32 vCPUs, summing to 60 min.", "Together these used 66 vCPU-hours."]}}